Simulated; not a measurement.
{"formula": "Ti3RhC2", "space_group": "P6_3/mmc", "property": "Bader charges", "method": {"name": "r²SCAN, with Bader's analysis of the density", "program": "our DFT code", "known_error": "In our tests on over 100 crystals, our DFT code's and VASP's mean charges of an element differed by 0.01 e in the median, and by about 0.3 e at most, in perchlorates, where our DFT code's match a calculation with all the electrons."}, "notes": ["Sites are numbered by element in the order of the structure's list, and are given only where an element's atoms differ by 0.05 e or more.", "A Bader charge is not an oxidation state: in a salt it's usually smaller, and in an alloy it also counts how the atoms share the space.", "Our own script averages the atoms' charges, and gives any maximum of the density on a bond between two like atoms of a non-metal or metalloid to those atoms.", "Electrons between the atoms, as in an electride, count as an atom's unless the density has a maximum there."], "values": {"mean_charges_e": {"Ti": 1.65, "Rh": -1.14, "C": -1.9}, "charges_of_unlike_sites_e": {"Ti1": 1.75, "Ti2": 1.6}, "mean_basin_volumes_Å3": {"Ti": 8.5, "Rh": 20.7, "C": 12.5}}, "structure": {"cell": {"a": 3.041, "c": 17.756}, "sites": [["Ti", "2a", 0, 0, 0], ["Ti", "4f", "1/3", "2/3", 0.1362], ["Rh", "2b", 0, 0, 0.25], ["C", "4f", "1/3", "2/3", 0.5728]], "relaxed_in": "r²SCAN", "starting_structure": "a calculated one, made by putting other elements into a structure from the Materials Project or the Crystallography Open Database and relaxing it with the learned potential PET-OMat"}, "ground_state": {"method": "r²SCAN", "program": "our DFT code", "energy_above_hull_meV_per_atom": 50, "magnetic_order": "none"}, "run_times": {"this_property": ["Our DFT code, r²SCAN single point with Bader charges (12 atoms, 768 k-points): 21 s on 4 vCPUs (AMD EPYC)."]}}